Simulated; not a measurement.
{"formula": "BaZnCl4", "space_group": "Pbcn", "property": "effective masses", "method": {"name": "r²SCAN+rVV10 without spin–orbit coupling or phonons, as the bare bands' conductivity masses, averaged over each edge's carriers at 300 K", "program": "The DFT code and BoltzTraP2 26.3.1", "known_error": "In our tests against HSE06 with spin–orbit coupling, r²SCAN's mean masses were 8% off for the electrons of 12 semiconductors and 13% off for the holes of nine, which were mostly too light."}, "notes": ["A carrier's mass is the harmonic mean over directions.", "The distance to the next band is the least at one k-point, among the states within 0.1 eV of the edge.", "The remaining notes are on the crystal's structure and ground state.", "The gap of a halide in r²SCAN+rVV10 is typically 25 to 35% too narrow, by our tests."], "structure": {"cell": {"a": 6.487, "b": 15.28, "c": 6.755}, "sites": [["Ba", "4c", 0, 0.1291, 0.25], ["Zn", "4c", 0, 0.3897, 0.25], ["Cl", "8d", 0.1425, 0.299, 0.0189], ["Cl", "8d", 0.2458, 0.037, 0.9071]], "relaxed_in": "r²SCAN+rVV10", "starting_structure": "a measured one from the Crystallography Open Database"}, "values": {"electron_mass_mₑ": 0.51, "electron_masses_by_direction_mₑ": {"along a": 0.41, "along b": 0.54, "along c": 0.61}, "electron_density_of_states_mass_mₑ": 0.5, "effective_density_of_conduction_states_at_300_K_per_cm3": 8.8e+18, "conduction_bottom_at": "Γ", "distance_to_the_next_conduction_band_eV": 0.32, "hole_mass_mₑ": 2.8, "hole_masses_by_direction_mₑ": {"along a": 1.4, "along c": 3.9, "along b": 8.9}, "hole_density_of_states_mass_mₑ": 2.7, "effective_density_of_valence_states_at_300_K_per_cm3": 1.1e+20, "valence_top_at": "Γ", "distance_to_the_next_valence_band_eV": 0.0}, "ground_state": {"method": "r²SCAN+rVV10", "program": "dft", "energy_above_hull_meV_per_atom": 0, "magnetic_order": "none"}, "run_times": {"this_property": ["r²SCAN+rVV10 single point with band energies, 6 runs (24 atoms, 18 k-points): from 11 s (bands at 24 k-points) to 68 s (bands at 320 k-points) on 16 vCPUs (AMD EPYC), summing to 3.7 min.", "BoltzTraP2, band interpolation and Boltzmann transport (24 atoms, 12 bands, 349 irreducible k-points): 11 s on 4 vCPUs (Intel Xeon).", "Together these used 60 vCPU-minutes."]}}